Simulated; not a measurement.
{"defect": "interstitial C", "place": "1.8 Å into the amorphous InGaZn₄O₇ from interface 1, amorphous InGaZn₄O₇ under amorphous Al₂O₃", "stack": "amorphous Al₂O₃ on amorphous InGaZn₄O₇", "series": ["an interstitial at one place by the interface (at atom O255) in a stack of amorphous Al₂O₃ on amorphous InGaZn₄O₇, by its element"], "model": "The clean cell has 273 atoms and is 11.0 × 11.0 Å in the plane. It repeats 14 Å of amorphous InGaZn₄O₇ and 11 Å of amorphous Al₂O₃, with no vacuum. The periodic stack has 14 Å of amorphous InGaZn₄O₇ and 11 Å of amorphous Al₂O₃, with two abrupt interfaces and no hydrogen. Both glasses were melted and quenched together, with walls to keep their cations from mixing, on the learned potential NEP89, and then annealed on the learned potential PET-MAD, while a restraint kept the layers from polarising along the normal. This one was chosen from 10 that r²SCAN relaxed, by their energies, gaps, built-in fields and odd coordinations. r²SCAN aged it by keeping whichever of 490 local disturbances lowered it, and relaxed its atoms and its period at a fixed area. The disorder of so small a cell leaves a built-in field of about 0.6 V/nm in the amorphous Al₂O₃, in r²SCAN. It is one model of many possible local structures.", "method": "Plane-wave PAW DFT in our DFT code, with waves that fade out about a cutoff of 510 eV and end at 561, the one k-point (¼, ¼, ¼) and 0.01 eV of Gaussian smearing. The meta-GGA r²SCAN and the screened hybrid HSE06 each relaxed all the atoms, at a fixed lattice. The learned potential PET-MAD, which knows no charge, relaxed 78 starts near this site and proposed 30 forms. Rough neutral single points, and then the relaxed states' orbitals, suggested which charges could be stable with the Fermi level between about -0.1 and 4.1 eV on HSE06's scale below. No charge past ±4 was tried, nor past ±2 in a cell that differs from the clean one only by an O atom or an added H. r²SCAN relaxed the likeliest forms, and some that were built by rule, with the charge +4, +3, +2, +1, 0 or −1. In each charge that it held, it also relaxed any new form among the lowest two that another learned potential found from those forms and 32 or more distortions. That search had two rounds, whose starts and forms are counted together, repeats included. The second had more and other distortions, and handed up to twice as many forms to r²SCAN. HSE06 relaxed the lowest of them and further starts, with the charge +4, +3, +2, +1 or 0. Each charge's lowest state was then solved again, in every functional, with a free spin and a search for lower electronic states. A charge counts only if it stays at the defect. Its periodic images are removed by this study's own solution of Komsa and Pasquarello's model, with a Gaussian charge and a fitted dipole between layers of calculated permittivity, lined up at the far atoms. As a check, HSE06 relaxed each state again in a cell of twice the area, without that search. A layer's band edges are calculated apart, in the same functional on a k-mesh, and lined up by the potential at its inner atoms. They are the bulk material's, and lack a thin layer's confinement, though a monolayer's are those of the lone sheet. A crystal's have r²SCAN's shift from spin–orbit coupling, which nothing else has, and a glass's lie in the tails of its bands. No energy has vibrations or temperature.", "known_errors": "Against 10 measured levels of dangling bonds at Si and SiC under SiO₂, HSE06 was 0.58 eV off on average (28% of the gap). That failed our check, as it did no better between like cases than predicting no change. On Si its +1/0 levels were on average 0.31 eV too low (28%), and its 0/−1 levels 0.13 eV too high (12%). On SiC those of a C adatom over a second-layer C, which may not be the measured centre, were 2.01 eV too high (62%). Against 46 measured levels of main-group defects in bulk crystals, placed in the middle of such stacks' channels, HSE06 gave a value for 43, and was 0.13 eV off on average (7% of the gap). That missed our marks, but beat predicting no change between like cases. Against 24 measured levels of transition metals placed likewise, HSE06 was 0.18 eV off on average (13% of the gap). That passed our check. Against 9 measured levels in insulators, which are less surely assigned, HSE06 gave a value for 7, and was 0.54 eV off on average (8% of the insulator's calculated gap), mostly too low. That missed our marks, but beat predicting no change between like cases. Against 36 measured valence offsets at insulators, HSE06 was 0.73 eV off on average (36% of their size), mostly too low. That missed our marks, but beat predicting no change between like cases. HSE06's isotropic hyperfine couplings were a median of 22% from 9 measured ones. That missed our marks, but beat predicting no change between like cases. A 4×4 k-mesh moved r²SCAN's formation energies of seven defects by up to 0.03 eV (about 1%) in a stack on Si that is 12 Å wide, and a Si vacancy's by 0.18 eV (about 5%) in one of 11 Å. The search for forms had one round unless the method says two, and it can miss a lower one, above all in a glass. After one round, a harder search put some charge over 0.1 eV lower in r²SCAN in 18 of 70 random defects, by 0.55 eV on average (19% of those formation energies) and up to 1.3. After two, a third round did so in 8 of 50 others, by 0.47 eV on average (23% of those formation energies) and up to 1.0. A state with fewer than two unpaired electrons had our DFT code's light search for lower electronic states, and its standard one lowered none of 180 such states. In 139 defects, VASP's r²SCAN levels on the same structures differed by 0.02 eV on average (0.8% of the first layer's HSE06 gap).", "notes": ["In HSE06 the search found a lower electronic state for charge 0, whose energy is given without a relaxation of its own.", "In r²SCAN the search found a lower electronic state for charge 0, whose energy is given without a relaxation of its own.", "A cell of twice the area moves HSE06's energy of charge +2 by +0.15 eV, so the values aren't converged to better than that.", "In a cell of twice the area, charge +2 relaxed to other bonds, which is part of its change there.", "In HSE06's charge +4 and +3 the atoms that have moved or rebonded reach nearly or right across the cell, so that form may need its own periodic images. ", "A level within about 1 eV of an edge of amorphous InGaZn₄O₇ may be that of a carrier which the glass traps by itself, beside the defect.", "In charge +4 it lies 1.2 Å into the amorphous Al₂O₃ from interface 1, amorphous InGaZn₄O₇ under amorphous Al₂O₃.", "In charge +3 it lies 1.0 Å into the amorphous Al₂O₃ from interface 1, amorphous InGaZn₄O₇ under amorphous Al₂O₃.", "In charge +2 it lies 1.1 Å into the amorphous Al₂O₃ from interface 1, amorphous InGaZn₄O₇ under amorphous Al₂O₃.", "In HSE06 the valence band of amorphous Al₂O₃ reaches into the gap of amorphous InGaZn₄O₇, to 0.20 eV, so a level or a Fermi level under that lies in that band.", "At a level outside the gap of amorphous InGaZn₄O₇, one of the two charges would in time give its carrier to those bands. It stays at the defect here, since this thin cell's gap is wider or its own atoms hold it."], "conventions": "Edges, levels and orbitals count from each functional's own valence edge of amorphous InGaZn₄O₇, where that layer comes nearest to the defect. A formation energy has the Fermi level there, and exchanges atoms with graphite. A solid element has its r²SCAN structure, a dense k-mesh, and no spin unless it's Cr, Mn, Fe, Co or Ni. Atoms keep their numbers in the clean stack. The near atoms' places count from the defect's centre, with z across the layers. Each is at its periodic image nearest that, so a bond may cross the cell's edge. An IAO charge is an atom's charge in our DFT code's intrinsic atomic orbitals. A distortion includes any shift of whole layers against each other, which so small a cell can exaggerate.", "band_edges_eV": {"HSE06": {"amorphous InGaZn₄O₇": {"valence": 0.0, "conduction": 2.47}, "amorphous Al₂O₃": {"valence": 0.2, "conduction": 5.64}}, "HISS": {"amorphous InGaZn₄O₇": {"valence": 0.0, "conduction": 3.4}, "amorphous Al₂O₃": {"valence": 0.11, "conduction": 6.62}}, "TASK": {"amorphous InGaZn₄O₇": {"valence": 0.0, "conduction": 2.25}, "amorphous Al₂O₃": {"valence": 0.06, "conduction": 6.18}}, "r²SCAN": {"amorphous InGaZn₄O₇": {"valence": 0.0, "conduction": 1.32}, "amorphous Al₂O₃": {"valence": 0.14, "conduction": 4.52}}}, "lowest held charges as the Fermi level rises through the gap of amorphous InGaZn₄O₇": {"HSE06": ["+4", "+2"], "HISS": ["+4", "+2"], "TASK": ["+4", "+2"], "r²SCAN": ["+4"]}, "charge_transition_levels": [{"charges": "+4/+3", "eV": {"HSE06": 3.23, "HISS": 3.77, "TASK": 2.47, "r²SCAN": 2.23}, "against amorphous InGaZn₄O₇": {"over the conduction edge": ["HSE06", "HISS", "TASK", "r²SCAN"]}, "in_HSE06": {"both_charges_can_be_the_lowest": false, "mass_weighted_distortion_angstrom_root_u": 4.6, "note": "The two charges differ in their bonds, so the distortion and any relaxation energy include that rebonding, which may have a barrier.", "from the edges of amorphous InGaZn₄O₇, eV": {"over_valence": 3.23, "under_conduction": -0.76}, "from the edges of amorphous Al₂O₃, eV": {"over_valence": 3.04, "under_conduction": 2.4}, "at the fixed atoms of charge +3": {"vertical_level_eV": 0.65, "relaxation_energy_eV": 2.59}}}, {"charges": "+4/+2", "eV": {"HSE06": 2.46, "HISS": 3.1, "TASK": 1.37, "r²SCAN": 1.44}, "against amorphous InGaZn₄O₇": {"in the gap": ["HSE06", "HISS", "TASK"], "over the conduction edge": ["r²SCAN"]}, "in_HSE06": {"both_charges_can_be_the_lowest": true, "mass_weighted_distortion_angstrom_root_u": 16.9, "note": "The two charges differ in their bonds, so the distortion and any relaxation energy include that rebonding, which may have a barrier.", "from the edges of amorphous InGaZn₄O₇, eV": {"over_valence": 2.46, "under_conduction": 0.02}, "from the edges of amorphous Al₂O₃, eV": {"over_valence": 2.26, "under_conduction": 3.18}}}, {"charges": "+3/+2", "eV": {"HSE06": 1.68, "HISS": 2.43, "TASK": 0.27, "r²SCAN": 0.66}, "against amorphous InGaZn₄O₇": {"in the gap": ["HSE06", "HISS", "TASK", "r²SCAN"]}, "in_HSE06": {"both_charges_can_be_the_lowest": false, "mass_weighted_distortion_angstrom_root_u": 14.8, "note": "The two charges differ in their bonds, so the distortion and any relaxation energy include that rebonding, which may have a barrier.", "from the edges of amorphous InGaZn₄O₇, eV": {"over_valence": 1.68, "under_conduction": 0.79}, "from the edges of amorphous Al₂O₃, eV": {"over_valence": 1.48, "under_conduction": 3.95}}}, {"charges": "+2/+1", "eV": {"HSE06": 4.03, "HISS": 4.5, "TASK": 2.94, "r²SCAN": 2.85}, "against amorphous InGaZn₄O₇": {"over the conduction edge": ["HSE06", "HISS", "TASK", "r²SCAN"]}, "in_HSE06": {"both_charges_can_be_the_lowest": false, "mass_weighted_distortion_angstrom_root_u": 21.8, "note": "The two charges differ in their bonds, so the distortion and any relaxation energy include that rebonding, which may have a barrier.", "from the edges of amorphous InGaZn₄O₇, eV": {"over_valence": 4.03, "under_conduction": -1.56}, "from the edges of amorphous Al₂O₃, eV": {"over_valence": 3.83, "under_conduction": 1.61}, "at the fixed atoms of charge +1": {"vertical_level_eV": 0.34, "relaxation_energy_eV": 3.69}, "eV in a cell of twice the area": 4.02}}, {"charges": "+2/0", "eV": {"HSE06": 3.43, "HISS": 3.91, "TASK": 2.59, "r²SCAN": 2.39}, "against amorphous InGaZn₄O₇": {"over the conduction edge": ["HSE06", "HISS", "TASK", "r²SCAN"]}, "in_HSE06": {"both_charges_can_be_the_lowest": true, "mass_weighted_distortion_angstrom_root_u": 21.0, "note": "The two charges differ in their bonds, so the distortion and any relaxation energy include that rebonding, which may have a barrier.", "from the edges of amorphous InGaZn₄O₇, eV": {"over_valence": 3.43, "under_conduction": -0.96}, "from the edges of amorphous Al₂O₃, eV": {"over_valence": 3.23, "under_conduction": 2.21}, "eV in a cell of twice the area": 3.4}}, {"charges": "+1/0", "eV": {"HSE06": 2.83, "HISS": 3.31, "TASK": 2.24, "r²SCAN": 1.92}, "against amorphous InGaZn₄O₇": {"over the conduction edge": ["HSE06", "r²SCAN"], "in the gap": ["HISS", "TASK"]}, "in_HSE06": {"both_charges_can_be_the_lowest": false, "mass_weighted_distortion_angstrom_root_u": 3.9, "from the edges of amorphous InGaZn₄O₇, eV": {"over_valence": 2.83, "under_conduction": -0.36}, "from the edges of amorphous Al₂O₃, eV": {"over_valence": 2.63, "under_conduction": 2.81}, "at the fixed atoms of charge 0": {"vertical_level_eV": 1.62, "relaxation_energy_eV": 1.21}, "eV in a cell of twice the area": 2.79}}], "U = E(q+1) + E(q−1) − 2E(q), in eV, by q": {"+3": {"HSE06": -1.55, "HISS": -1.33, "TASK": -2.2, "r²SCAN": -1.57}, "+2": {"HSE06": 2.35, "HISS": 2.07, "TASK": 2.67, "r²SCAN": 2.19}, "+1": {"HSE06": -1.2, "HISS": -1.19, "TASK": -0.7, "r²SCAN": -0.93}}, "charge_states": [{"charge": "+4", "formation_energy_eV": {"HSE06": -6.93, "HISS": -9.22, "r²SCAN": -3.0}, "in_HSE06": {"net_spin_moment_mu_B": 0, "atoms": [{"atom": "C274", "bonds_angstrom": {"O70": 1.254, "O239": 1.267, "O228": 1.299}, "bond_angles_degrees": [115.9, 120.8, 123.2], "iao_charge": 0.75}, {"atom": "Ga3", "bonds_angstrom": {"O102": 1.819, "O259": 1.829, "O88": 1.873, "O140": 1.88}, "bond_angles_degrees": [90.3, 93.2, 107.1, 112.8, 117.1, 132.8], "iao_charge": 0.97, "iao_charge_in_the_clean_stack": 0.97}, {"atom": "O77", "bonds_angstrom": {"Ga4": 1.831, "Ga9": 1.86, "Zn38": 2.058}, "bond_angles_degrees": [100.0, 109.9, 133.3], "iao_charge": -0.88, "iao_charge_in_the_clean_stack": -0.79}, {"atom": "Ga9", "bonds_angstrom": {"O247": 1.785, "O258": 1.813, "O77": 1.86, "O237": 1.902}, "bond_angles_degrees": [94.4, 101.7, 112.7, 112.9, 117.1, 118.6], "iao_charge": 1.06, "iao_charge_in_the_clean_stack": 1.06}, {"atom": "O104", "bonds_angstrom": {"Al186": 1.724, "Zn38": 1.846, "Zn24": 2.049}, "bond_angles_degrees": [96.9, 117.6, 132.8], "iao_charge": -1.12, "iao_charge_in_the_clean_stack": -1.06}, {"atom": "Zn24", "bonds_angstrom": {"O203": 1.916, "O247": 2.005, "O104": 2.049, "O237": 2.205, "O273": 2.215}, "iao_charge": 1.55, "iao_charge_in_the_clean_stack": 1.56}, {"atom": "O255", "bonds_angstrom": {"Al146": 1.788, "Al144": 1.828, "Zn34": 1.912}, "bond_angles_degrees": [106.1, 107.2, 144.8], "iao_charge": -1.05, "iao_charge_in_the_clean_stack": -1.07}, {"atom": "Zn34", "bonds_angstrom": {"O255": 1.912, "O203": 1.948, "O143": 2.097, "O215": 2.164}, "bond_angles_degrees": [94.4, 95.1, 107.0, 112.5, 114.8, 129.5], "iao_charge": 1.53, "iao_charge_in_the_clean_stack": 1.54}], "new_bonds_angstrom": {"Zn34–O143": 2.1, "Zn38–O77": 2.06, "Zn62–O258": 2.19, "O70–C274": 1.25, "O87–Al192": 2.02, "O142–Al166": 1.75, "O228–C274": 1.3, "O239–C274": 1.27}, "broken_bonds_angstrom": {"Ga3–O77": 2.6, "Ga9–O104": 3.01, "Zn24–O255": 2.44, "Zn34–O222": 2.55, "Zn38–O269": 3.18, "Zn45–O142": 2.48, "Zn56–O121": 2.62, "Zn62–O239": 3.54, "Zn63–O142": 3.18, "O70–Al168": 2.68, "O70–Al194": 2.92, "Al144–O228": 2.84, "Al149–O228": 2.53, "Al166–O239": 3.23}, "largest_move_of_a_host_atom_angstrom": {"within 5 Å": 1.16, "beyond": 0.5}, "localised_orbitals": [{"eV": 4.79, "spin": "both", "filling": 0.0, "share_on_the_near_atoms": 0.46, "largest_shares": {"C274": 0.2, "O70": 0.07, "O228": 0.06, "O239": 0.05}}], "included_correction_for_periodic_images_eV": 0.96, "near_atoms_angstrom": {"O123": [-0.28, -0.26, -0.43], "Zn52": [1.24, -1.15, 0.33], "Zn61": [-0.88, 1.42, 0.44], "Zn28": [0.34, 0.92, -1.99], "Zn53": [-1.78, -1.23, -1.25], "O122": [-0.53, 2.45, -1.14], "O239": [0.21, 1.63, 2.24], "C274": [0.63, 0.64, 2.9], "O245": [-2.42, 1.27, 1.53], "O259": [1.45, -2.6, -0.98], "O219": [2.32, 0.74, -1.98], "O118": [2.95, -0.37, 1.06], "O215": [0.91, -2.41, 1.9], "O228": [-0.16, -0.28, 3.39], "Zn34": [-1.11, -2.96, 1.36], "O143": [-1.46, -3.13, -0.7], "O255": [-2.41, -1.73, 2.05], "O78": [-3.55, -0.66, -0.23], "O70": [1.85, 0.48, 3.13], "Al146": [-3.35, -0.25, 1.7], "Ga3": [3.17, -2.75, -1.6], "Zn38": [4.09, -1.94, 1.25], "O102": [4.35, -1.72, -0.66], "Ga4": [1.8, -4.09, 1.74], "Al144": [-2.41, -1.95, 3.86], "O77": [3.33, -3.79, 0.78], "O88": [3.57, -1.92, -3.22], "O203": [-2.14, -4.54, 1.85], "Zn24": [-3.85, -3.69, 1.85], "O237": [-4.6, -3.88, -0.22], "O140": [3.31, -4.44, -2.41], "O104": [-5.33, -2.31, 2.14], "O273": [-3.74, -3.12, 3.98], "O258": [4.31, 4.74, -0.26], "Ga9": [4.9, -4.75, 0.56], "Al186": [-5.41, -2.45, 3.86], "O247": [-5.27, -5.09, 2.11]}}, "higher_forms_without_the_electronic_search": {"HSE06": [{"eV_higher": 0.07, "net_spin_moment_mu_B": 0, "new_bonds_angstrom": {"Zn34–O143": 2.09, "Zn38–O77": 2.03, "O70–C274": 1.27, "O142–Al166": 1.75, "Al166–O269": 1.88, "O228–C274": 1.28, "O239–C274": 1.27}, "broken_bonds_angstrom": {"Ga3–O77": 2.6, "Ga9–O104": 3.15, "Zn34–O222": 2.58, "Zn38–O269": 3.11, "Zn56–O121": 2.83, "Zn62–O239": 3.59, "Zn63–O142": 3.09, "O70–Al166": 3.15, "O70–Al194": 3.03, "Al144–O228": 2.3, "Al166–O239": 3.8, "Al168–O228": 2.71}}], "r²SCAN": [{"eV_higher": 0.32, "net_spin_moment_mu_B": 0, "new_bonds_angstrom": {"Zn34–O143": 2.1, "Zn38–O77": 2.12, "Zn52–O228": 2.3, "Zn61–O228": 2.14, "Zn62–O258": 2.17, "O70–C274": 1.31, "O87–Al164": 2.26, "O142–Al166": 1.77, "Al176–O236": 2.26, "O228–C274": 1.24, "O239–C274": 1.3}, "broken_bonds_angstrom": {"Ga3–O77": 2.46, "Ga9–O104": 2.86, "Zn34–O222": 2.56, "Zn38–O269": 3.27, "Zn56–O121": 3.05, "Zn61–O239": 2.92, "Zn62–O239": 2.96, "O70–Al166": 2.92, "O70–Al194": 2.38, "O101–Al146": 2.57, "Al144–O228": 3.59, "Al149–O228": 4.09, "Al149–O257": 2.83, "Al168–O228": 2.86, "Al180–O239": 2.47}}, {"eV_higher": 2.46, "net_spin_moment_mu_B": 0, "new_bonds_angstrom": {"Ga4–O114": 2.09, "Zn34–O143": 2.15, "Zn38–O77": 2.19, "O70–C274": 1.15, "O73–Al168": 2.24, "O115–Al168": 1.9, "O142–Al166": 1.81, "O228–C274": 1.16}, "broken_bonds_angstrom": {"Ga3–O77": 2.53, "Ga9–O104": 2.9, "Zn34–O222": 2.52, "Zn38–O269": 3.29, "O70–Al168": 2.97, "O70–Al194": 2.57, "Al144–O228": 2.53, "Al149–O228": 2.31, "Al168–O228": 3.26}}]}}, {"charge": "+3", "formation_energy_eV": {"HSE06": -3.69, "HISS": -5.46, "r²SCAN": -0.78}, "in_HSE06": {"net_spin_moment_mu_B": 1, "atoms": [{"atom": "C274", "bonds_angstrom": {"O70": 1.326, "O239": 1.335, "O228": 1.396}, "bond_angles_degrees": [109.5, 115.0, 119.9], "iao_charge": 0.42}, {"atom": "Ga3", "bonds_angstrom": {"O102": 1.818, "O259": 1.825, "O88": 1.88, "O140": 1.895}, "bond_angles_degrees": [88.6, 92.8, 108.0, 114.8, 117.2, 130.6], "iao_charge": 0.97, "iao_charge_in_the_clean_stack": 0.97}, {"atom": "O77", "bonds_angstrom": {"Ga4": 1.838, "Ga9": 1.856, "Zn38": 2.085}, "bond_angles_degrees": [99.4, 108.9, 131.9], "iao_charge": -0.88, "iao_charge_in_the_clean_stack": -0.79}, {"atom": "Ga9", "bonds_angstrom": {"O247": 1.779, "O258": 1.824, "O77": 1.856, "O237": 1.901}, "bond_angles_degrees": [95.3, 100.8, 110.7, 115.6, 116.4, 118.8], "iao_charge": 1.06, "iao_charge_in_the_clean_stack": 1.06}, {"atom": "O104", "bonds_angstrom": {"Al186": 1.721, "Zn38": 1.839, "Zn24": 2.044}, "bond_angles_degrees": [96.8, 117.6, 136.7], "iao_charge": -1.12, "iao_charge_in_the_clean_stack": -1.06}, {"atom": "Zn34", "bonds_angstrom": {"O255": 1.915, "O203": 1.94, "O215": 2.117, "O143": 2.161}, "bond_angles_degrees": [93.2, 93.4, 103.2, 114.6, 116.4, 130.7], "iao_charge": 1.54, "iao_charge_in_the_clean_stack": 1.54}, {"atom": "O222", "bonds_angstrom": {"Al162": 1.799, "Al168": 1.808, "Al144": 1.959}, "bond_angles_degrees": [109.9, 117.0, 125.1], "iao_charge": -0.91, "iao_charge_in_the_clean_stack": -0.95}, {"atom": "Zn38", "bonds_angstrom": {"O104": 1.839, "O118": 1.924, "O102": 1.946, "O77": 2.085}, "bond_angles_degrees": [84.5, 85.1, 101.6, 111.9, 117.7, 138.9], "iao_charge": 1.52, "iao_charge_in_the_clean_stack": 1.51}], "new_bonds_angstrom": {"Zn34–O143": 2.16, "Zn38–O77": 2.09, "Zn62–O258": 2.23, "O70–C274": 1.33, "O87–Al192": 2.03, "O142–Al166": 1.78, "O228–C274": 1.4, "O239–C274": 1.33}, "broken_bonds_angstrom": {"Ga3–O77": 2.54, "Ga9–O104": 2.91, "Zn34–O222": 2.5, "Zn38–O269": 3.12, "Zn45–O142": 2.38, "Zn62–O239": 3.54, "Zn63–O142": 3.26, "O70–Al168": 2.62, "O70–Al194": 2.72, "Al144–O228": 2.68, "Al166–O239": 3.18}, "largest_move_of_a_host_atom_angstrom": {"within 5 Å": 1.15, "beyond": 0.44}, "hirshfeld_spins": {"C274": 0.43, "O70": 0.13, "O239": 0.11, "O228": 0.1}, "hyperfine_couplings_MHz": [{"atom": "C274", "isotope": "C-13", "isotropic": 305.9, "principal_values": [250.0, 250.4, 417.4]}, {"atom": "O239", "isotope": "O-17", "isotropic": -56.0, "principal_values": [-88.8, -39.8, -39.2]}, {"atom": "O228", "isotope": "O-17", "isotropic": -53.8, "principal_values": [-86.1, -38.0, -37.3]}, {"atom": "O70", "isotope": "O-17", "isotropic": -22.5, "principal_values": [-67.6, -0.3, 0.6]}], "localised_orbitals": [{"eV": 1.41, "spin": "up", "filling": 1.0, "share_on_the_near_atoms": 0.94, "largest_shares": {"C274": 0.4, "O70": 0.15, "O239": 0.12, "O228": 0.11}}], "included_correction_for_periodic_images_eV": 0.48, "near_atoms_angstrom": {"O123": [-0.34, -0.23, -0.45], "Zn52": [1.14, -1.05, 0.47], "Zn61": [-0.83, 1.45, 0.49], "Zn28": [0.31, 0.92, -1.97], "Zn53": [-1.81, -1.22, -1.23], "O122": [-0.54, 2.47, -1.14], "O239": [0.12, 1.66, 2.27], "C274": [0.54, 0.48, 2.72], "O259": [1.41, -2.53, -0.92], "O219": [2.29, 0.75, -1.95], "O118": [2.91, -0.38, 1.11], "O245": [-2.45, 1.28, 1.49], "O215": [0.89, -2.43, 1.94], "Zn34": [-1.09, -2.97, 1.4], "O143": [-1.49, -3.13, -0.72], "O228": [-0.3, -0.3, 3.52], "O255": [-2.44, -1.76, 2.01], "O78": [-3.59, -0.65, -0.25], "O70": [1.76, 0.48, 3.24], "Al146": [-3.34, -0.25, 1.7], "Al168": [0.68, -1.86, 3.65], "Ga3": [3.12, -2.68, -1.53], "Zn38": [4.08, -1.9, 1.28], "O102": [4.34, -1.67, -0.64], "Ga4": [1.79, -4.08, 1.75], "Al144": [-2.39, -1.94, 3.84], "O222": [-0.73, -2.97, 3.87], "O77": [3.31, -3.77, 0.76], "O88": [3.53, -1.88, -3.18], "O203": [-2.13, -4.54, 1.83], "Zn24": [-3.83, -3.67, 1.83], "O140": [3.3, -4.38, -2.36], "O237": [-4.62, -3.86, -0.24], "O104": [-5.37, -2.36, 2.14], "O258": [4.31, 4.76, -0.2], "Al162": [-0.45, -4.47, 4.83], "Ga9": [4.9, -4.71, 0.6], "Al186": [-5.41, -2.48, 3.85], "O247": [-5.24, -5.09, 2.11]}}, "higher_forms_without_the_electronic_search": {"HSE06": [{"eV_higher": 0.31, "net_spin_moment_mu_B": 1, "new_bonds_angstrom": {"Zn38–O77": 2.02, "Zn62–O258": 2.24, "O70–C274": 1.22, "O87–Al192": 2.14, "O142–Al166": 1.74, "Al166–O269": 1.86, "O239–C274": 1.24}, "broken_bonds_angstrom": {"Ga3–O77": 2.63, "Ga9–O104": 3.04, "Zn38–O269": 3.17, "Zn45–O142": 2.52, "Zn62–O239": 3.12, "Zn63–O142": 2.9, "O70–Al166": 2.98, "O70–Al194": 2.72, "Al166–O239": 3.52}}], "r²SCAN": [{"eV_higher": 0.13, "net_spin_moment_mu_B": 1, "new_bonds_angstrom": {"Zn38–O77": 2.02, "Zn62–O258": 2.22, "O70–C274": 1.22, "O142–Al166": 1.75, "Al166–O269": 1.86, "O239–C274": 1.25}, "broken_bonds_angstrom": {"Ga3–O77": 2.57, "Ga9–O104": 3.05, "Zn38–O269": 3.16, "Zn45–O142": 2.48, "Zn62–O239": 3.11, "O70–Al166": 2.96, "O70–Al194": 2.73, "Al166–O239": 3.52}}, {"eV_higher": 0.54, "net_spin_moment_mu_B": 1, "new_bonds_angstrom": {"Ga4–O114": 2.08, "Zn34–O143": 2.27, "Zn38–O77": 2.15, "O70–C274": 1.21, "O73–Al168": 2.0, "O87–Al164": 2.2, "O142–Al166": 1.85, "O228–C274": 1.26}, "broken_bonds_angstrom": {"Ga3–O77": 2.47, "Ga9–O104": 2.86, "Zn38–O269": 3.41, "O70–Al168": 2.89, "O70–Al194": 2.53, "O101–Al146": 2.36, "Al149–O228": 2.37}}, {"eV_higher": 0.76, "net_spin_moment_mu_B": 1, "new_bonds_angstrom": {"Zn34–O143": 2.2, "Zn38–O77": 2.06, "O70–C274": 1.25, "O87–Al192": 2.09, "O142–Al166": 1.76, "O239–C274": 1.25}, "broken_bonds_angstrom": {"Ga3–O77": 2.56, "Ga9–O104": 3.01, "Zn38–O269": 3.13, "Zn45–O142": 2.39, "Zn56–O121": 2.53, "Zn62–O239": 2.64, "O70–Al168": 2.61, "O70–Al194": 2.88, "Al166–O239": 2.81, "Al180–O239": 2.72}}]}}, {"charge": "+2", "formation_energy_eV": {"HSE06": -2.01, "HISS": -3.02, "r²SCAN": -0.12}, "in_HSE06": {"net_spin_moment_mu_B": 0, "atoms": [{"atom": "C274", "bonds_angstrom": {"O70": 1.257, "O228": 1.337, "Zn52": 2.279}, "bond_angles_degrees": [109.6, 116.5, 122.2], "iao_charge": 0.12}, {"atom": "Ga3", "bonds_angstrom": {"O259": 1.823, "O102": 1.833, "O88": 1.9, "O140": 1.927}, "bond_angles_degrees": [85.0, 92.6, 109.0, 115.7, 118.1, 130.1], "iao_charge": 0.97, "iao_charge_in_the_clean_stack": 0.97}, {"atom": "O77", "bonds_angstrom": {"Ga9": 1.847, "Ga4": 1.859, "Zn38": 2.142}, "bond_angles_degrees": [102.0, 108.7, 124.6], "iao_charge": -0.87, "iao_charge_in_the_clean_stack": -0.79}, {"atom": "Ga9", "bonds_angstrom": {"O247": 1.779, "O258": 1.832, "O77": 1.847, "O237": 1.902}, "bond_angles_degrees": [97.0, 100.4, 108.9, 112.8, 118.8, 119.3], "iao_charge": 1.06, "iao_charge_in_the_clean_stack": 1.06}, {"atom": "O104", "bonds_angstrom": {"Al186": 1.708, "Zn38": 1.868, "Zn24": 2.067}, "bond_angles_degrees": [94.2, 115.8, 144.1], "iao_charge": -1.12, "iao_charge_in_the_clean_stack": -1.06}, {"atom": "Zn38", "bonds_angstrom": {"O104": 1.868, "O118": 1.929, "O102": 1.975, "O77": 2.142}, "bond_angles_degrees": [83.3, 86.8, 96.7, 102.1, 121.9, 141.3], "iao_charge": 1.53, "iao_charge_in_the_clean_stack": 1.51}, {"atom": "O269", "bonds_angstrom": {"Al192": 1.749, "Al146": 1.798, "Zn48": 1.952}, "bond_angles_degrees": [106.4, 111.3, 120.2], "iao_charge": -1.04, "iao_charge_in_the_clean_stack": -1.08}, {"atom": "Zn63", "bonds_angstrom": {"O96": 1.891, "O202": 1.933, "O258": 1.94, "O128": 2.082}, "bond_angles_degrees": [86.9, 90.0, 99.9, 114.3, 120.7, 141.9], "iao_charge": 1.51, "iao_charge_in_the_clean_stack": 1.51}], "new_bonds_angstrom": {"Ga4–O114": 2.03, "Zn38–O77": 2.14, "Zn52–C274": 2.28, "O70–C274": 1.26, "O73–Al168": 1.95, "O87–Al164": 2.14, "O142–Al166": 1.88, "O228–C274": 1.34}, "broken_bonds_angstrom": {"Ga3–O77": 2.46, "Ga9–O104": 2.82, "Zn38–O269": 3.45, "Zn63–O142": 3.33, "O70–Al168": 2.91, "O73–Al181": 2.36, "O101–Al146": 2.34, "Al149–O228": 2.29}, "largest_move_of_a_host_atom_angstrom": {"within 5 Å": 1.04, "beyond": 0.43}, "localised_orbitals": [{"eV": -0.11, "spin": "both", "filling": 1.0, "share_on_the_near_atoms": 0.82, "largest_shares": {"C274": 0.34, "O228": 0.11, "O70": 0.1, "Zn52": 0.08}}, {"eV": 4.63, "spin": "both", "filling": 0.0, "share_on_the_near_atoms": 0.5, "largest_shares": {"C274": 0.24, "O70": 0.09, "O228": 0.04}}], "included_correction_for_periodic_images_eV": 0.26, "near_atoms_angstrom": {"O123": [-0.34, -0.25, -0.39], "Zn52": [0.92, -1.12, 0.83], "Zn61": [-0.39, 1.54, 0.61], "Zn28": [0.31, 0.84, -1.91], "Zn53": [-1.76, -1.28, -1.2], "O122": [-0.5, 2.45, -1.16], "O245": [-2.09, 1.22, 1.55], "C274": [0.35, -0.22, 2.85], "O259": [1.33, -2.53, -0.79], "O118": [2.7, -0.36, 1.31], "O219": [2.29, 0.73, -1.86], "O239": [1.23, 2.23, 1.69], "Al146": [-3.11, -0.24, 1.52], "O255": [-2.4, -1.82, 1.96], "O78": [-3.54, -0.62, -0.29], "O143": [-1.56, -3.2, -0.83], "O215": [0.96, -2.77, 2.19], "O70": [1.25, 0.41, 3.46], "O228": [-0.41, -0.88, 3.74], "Ga3": [3.05, -2.65, -1.37], "Zn38": [3.88, -1.89, 1.43], "O102": [4.27, -1.6, -0.48], "O96": [-4.24, 2.43, -0.26], "O88": [3.49, -1.87, -3.05], "O77": [3.28, -3.83, 0.77], "Ga4": [1.84, -4.4, 1.8], "O269": [-4.67, 0.46, 2.06], "Zn24": [-3.85, -3.66, 1.81], "Zn48": [-5.25, 2.21, 1.42], "O140": [3.3, -4.33, -2.28], "Al192": [-4.66, 0.39, 3.81], "O237": [-4.65, -3.86, -0.24], "O104": [-5.45, -2.39, 2.1], "O128": [4.29, 3.73, -2.77], "O258": [4.37, 4.74, -0.19], "O202": [-4.07, 4.62, -2.2], "Zn63": [-5.38, 3.63, -1.17], "Ga9": [4.9, -4.71, 0.64], "Al186": [-5.3, -2.39, 3.8], "O247": [-5.24, -5.13, 2.14]}}, "change of HSE06's formation energy in a cell of twice the area, eV": 0.15, "higher_forms_without_the_electronic_search": {"HSE06": [{"eV_higher": 0.03, "net_spin_moment_mu_B": 0, "new_bonds_angstrom": {"Ga4–O114": 2.11, "Zn34–O143": 2.22, "Zn38–O77": 2.15, "Zn61–C274": 2.37, "O70–C274": 1.28, "O142–Al166": 1.88, "O228–C274": 1.33}, "broken_bonds_angstrom": {"Ga3–O77": 2.55, "Ga9–O104": 2.82, "Zn34–O222": 2.43, "Zn38–O269": 3.24, "Zn63–O142": 3.23, "O70–Al194": 2.95}}], "r²SCAN": [{"eV_higher": 0.1, "net_spin_moment_mu_B": 0, "new_bonds_angstrom": {"Ga4–O114": 2.17, "Zn34–O143": 2.21, "Zn61–C274": 2.33, "O70–C274": 1.29, "O142–Al166": 1.89, "O228–C274": 1.34}, "broken_bonds_angstrom": {"Ga9–O104": 2.69, "Zn34–O222": 2.43, "O70–Al194": 2.95}}, {"eV_higher": 0.23, "net_spin_moment_mu_B": 0, "new_bonds_angstrom": {"Zn61–C274": 2.07, "Zn62–O258": 2.16, "O70–C274": 1.27, "O142–Al166": 1.77, "O239–C274": 1.33}, "broken_bonds_angstrom": {"Zn45–O142": 2.52, "Zn61–O239": 2.65, "Zn62–O239": 2.53, "O70–Al166": 2.3, "O70–Al194": 3.08}}, {"eV_higher": 0.34, "net_spin_moment_mu_B": 0, "new_bonds_angstrom": {"Zn34–O143": 2.26, "Zn38–O77": 2.03, "Zn52–C274": 2.09, "O70–C274": 1.27, "O87–Al192": 1.98, "O142–Al166": 1.78, "Al166–O269": 2.14, "O239–C274": 1.29}, "broken_bonds_angstrom": {"Ga3–O77": 2.57, "Ga9–O104": 3.14, "Zn34–O222": 2.42, "Zn38–O269": 3.12, "Zn45–O142": 2.5, "Zn62–O239": 3.18, "O70–Al168": 3.11, "O70–Al194": 3.08, "Al166–O239": 3.58}}, {"eV_higher": 0.38, "net_spin_moment_mu_B": 0, "new_bonds_angstrom": {"Ga4–O114": 2.12, "Zn52–C274": 2.31, "O70–C274": 1.3, "O73–Al168": 1.93, "O101–Al186": 1.89, "O142–Al166": 1.83, "O228–C274": 1.29}, "broken_bonds_angstrom": {"Ga9–O104": 2.91, "Zn38–O269": 3.27, "O70–Al166": 3.0, "O70–Al194": 2.7, "O73–Al181": 2.95, "O101–Al146": 2.64, "Al168–O228": 3.15}}, {"eV_higher": 0.68, "net_spin_moment_mu_B": 0, "new_bonds_angstrom": {"Ga4–O114": 2.3, "Zn34–O143": 2.23, "Zn38–O77": 2.08, "Zn61–C274": 2.09, "O87–Al192": 2.1, "O101–Al186": 1.98, "O104–Al146": 1.89, "O228–C274": 1.31, "O245–C274": 1.3}, "broken_bonds_angstrom": {"Ga3–O77": 2.57, "Ga9–O104": 2.92, "Zn34–O222": 2.5, "Zn38–O269": 2.99, "Zn61–O245": 2.61, "O101–Al149": 2.78, "Al146–O245": 2.46, "Al168–O228": 2.5}}, {"eV_higher": 1.38, "net_spin_moment_mu_B": 0, "new_bonds_angstrom": {"Ga4–O114": 2.26, "In14–O249": 2.36, "Zn34–C274": 1.93, "O96–Al146": 2.05, "O228–C274": 1.3, "O255–C274": 1.26}, "broken_bonds_angstrom": {"Ga9–O104": 2.86, "Zn24–O255": 2.82, "Zn34–O255": 2.8, "Zn38–O269": 3.22, "O101–Al146": 3.36, "Al144–O255": 2.98, "Al149–O228": 2.74}}, {"eV_higher": 2.0, "net_spin_moment_mu_B": 0, "new_bonds_angstrom": {"Zn52–C274": 2.18, "Zn61–O116": 2.18, "Zn61–C274": 2.25, "O123–C274": 1.14}, "broken_bonds_angstrom": {"Zn28–O123": 2.64, "Zn52–O123": 3.02, "Zn61–O123": 2.89}}]}}, {"charge": "+1", "formation_energy_eV": {"HSE06": 2.02, "HISS": 1.48, "r²SCAN": 2.73}, "in_HSE06": {"net_spin_moment_mu_B": 1, "atoms": [{"atom": "C274", "bonds_angstrom": {"O123": 1.198, "Zn52": 2.029, "Zn61": 2.096}, "bond_angles_degrees": [113.6, 122.1, 122.8], "iao_charge": -0.27}, {"atom": "Zn52", "bonds_angstrom": {"O215": 1.912, "O118": 1.927, "O259": 2.018, "C274": 2.029}, "bond_angles_degrees": [89.7, 102.0, 107.5, 108.3, 114.9, 133.7], "iao_charge": 1.5, "iao_charge_in_the_clean_stack": 1.5}, {"atom": "O123", "bonds_angstrom": {"C274": 1.198, "Zn53": 1.999, "Zn28": 2.294}, "bond_angles_degrees": [96.8, 127.8, 133.8], "iao_charge": -0.45, "iao_charge_in_the_clean_stack": -1.4}, {"atom": "Zn61", "bonds_angstrom": {"O122": 1.974, "O239": 2.003, "O245": 2.059, "C274": 2.096, "O116": 2.269}, "iao_charge": 1.52, "iao_charge_in_the_clean_stack": 1.51}], "new_bonds_angstrom": {"Zn52–C274": 2.03, "Zn61–O116": 2.27, "Zn61–C274": 2.1, "O123–C274": 1.2}, "broken_bonds_angstrom": {"Zn52–O123": 2.86, "Zn61–O123": 2.8}, "largest_move_of_a_host_atom_angstrom": {"within 5 Å": 0.7, "beyond": 0.27}, "hirshfeld_spins": {"C274": 0.39, "O123": 0.24, "Zn61": 0.11, "Zn52": 0.1}, "hyperfine_couplings_MHz": [{"atom": "Zn52", "isotope": "Zn-67", "isotropic": 127.6, "principal_values": [116.7, 118.7, 147.4]}, {"atom": "Zn61", "isotope": "Zn-67", "isotropic": 115.0, "principal_values": [103.3, 104.6, 137.2]}, {"atom": "C274", "isotope": "C-13", "isotropic": 12.9, "principal_values": [-43.2, -42.4, 124.3]}, {"atom": "O123", "isotope": "O-17", "isotropic": -24.0, "principal_values": [-111.9, 18.1, 21.7]}], "localised_orbitals": [{"eV": 1.01, "spin": "up", "filling": 1.0, "share_on_the_near_atoms": 0.95, "largest_shares": {"C274": 0.4, "O123": 0.21, "Zn61": 0.09, "Zn52": 0.09}}, {"eV": 3.5, "spin": "down", "filling": 0.0, "share_on_the_near_atoms": 0.9, "largest_shares": {"C274": 0.34, "O123": 0.19, "Zn61": 0.11, "Zn52": 0.11}}, {"eV": 3.56, "spin": "up", "filling": 0.0, "share_on_the_near_atoms": 0.67, "largest_shares": {"C274": 0.37, "O123": 0.13}}, {"eV": 3.91, "spin": "down", "filling": 0.0, "share_on_the_near_atoms": 0.78, "largest_shares": {"C274": 0.46, "O123": 0.15}}], "included_correction_for_periodic_images_eV": 0.06, "near_atoms_angstrom": {"C274": [-0.03, -0.06, 0.02], "O123": [-0.62, -0.32, -0.98], "Zn61": [-0.37, 1.88, 0.72], "Zn52": [1.49, -1.21, 0.72], "Zn28": [0.29, 1.34, -2.28], "O122": [-0.5, 2.58, -1.12], "O259": [1.32, -2.41, -0.89], "O245": [-2.16, 1.25, 1.53], "Zn53": [-2.21, -1.46, -1.4], "O219": [2.2, 0.84, -1.95], "O239": [1.28, 2.2, 1.82], "O118": [2.87, -0.02, 1.36], "O215": [1.02, -2.39, 2.15], "O255": [-2.46, -1.86, 1.9], "Al146": [-3.16, -0.21, 1.78], "O78": [-3.64, -0.59, -0.37], "O143": [-1.64, -3.2, -0.92], "O116": [-0.95, 3.68, 1.98]}}, "change of HSE06's formation energy in a cell of twice the area, eV": 0.14, "higher_forms_without_the_electronic_search": {"r²SCAN": [{"eV_higher": 0.94, "net_spin_moment_mu_B": 1, "new_bonds_angstrom": {"Zn34–C274": 1.97, "Zn53–C274": 2.32, "O255–C274": 1.25}, "broken_bonds_angstrom": {"Zn34–O255": 2.61, "O101–Al149": 2.67, "Al144–O255": 2.5}}]}}, {"charge": "0", "formation_energy_eV": {"HSE06": 4.85, "HISS": 4.79, "r²SCAN": 4.65}, "in_HSE06": {"net_spin_moment_mu_B": 0, "atoms": [{"atom": "C274", "bonds_angstrom": {"O123": 1.279, "Zn52": 1.94, "Zn61": 1.974}, "bond_angles_degrees": [115.6, 118.6, 124.7], "iao_charge": -0.6}, {"atom": "Zn52", "bonds_angstrom": {"O215": 1.922, "C274": 1.94, "O118": 2.014, "O259": 2.081}, "bond_angles_degrees": [94.9, 102.2, 104.2, 106.0, 125.4, 126.4], "iao_charge": 1.44, "iao_charge_in_the_clean_stack": 1.5}, {"atom": "O123", "bonds_angstrom": {"C274": 1.279, "Zn53": 1.925, "Zn28": 2.04}, "bond_angles_degrees": [97.9, 125.5, 132.7], "iao_charge": -0.69, "iao_charge_in_the_clean_stack": -1.4}, {"atom": "Zn61", "bonds_angstrom": {"C274": 1.974, "O122": 2.043, "O239": 2.082, "O245": 2.147}, "bond_angles_degrees": [91.8, 95.7, 103.2, 114.7, 119.5, 121.4], "iao_charge": 1.46, "iao_charge_in_the_clean_stack": 1.51}], "new_bonds_angstrom": {"Ga4–O114": 2.27, "Zn52–C274": 1.94, "Zn61–C274": 1.97, "O123–C274": 1.28}, "broken_bonds_angstrom": {"Zn52–O123": 2.79, "Zn61–O123": 2.78}, "largest_move_of_a_host_atom_angstrom": {"within 5 Å": 0.78, "beyond": 0.28}, "localised_orbitals": [{"eV": 2.14, "spin": "down", "filling": 1.0, "share_on_the_near_atoms": 0.95, "largest_shares": {"C274": 0.4, "O123": 0.19, "Zn61": 0.11, "Zn52": 0.1}}, {"eV": 2.17, "spin": "up", "filling": 1.0, "share_on_the_near_atoms": 0.96, "largest_shares": {"C274": 0.36, "O123": 0.21, "Zn52": 0.12, "Zn61": 0.11}}, {"eV": 4.56, "spin": "down", "filling": 0.0, "share_on_the_near_atoms": 0.81, "largest_shares": {"C274": 0.42, "O123": 0.14, "Zn52": 0.07}}, {"eV": 4.6, "spin": "up", "filling": 0.0, "share_on_the_near_atoms": 0.61, "largest_shares": {"C274": 0.33, "O123": 0.09}}], "included_correction_for_periodic_images_eV": 0.0, "near_atoms_angstrom": {"C274": [0.0, 0.0, 0.0], "O123": [-0.54, -0.29, -1.12], "Zn52": [1.32, -1.22, 0.73], "Zn61": [-0.33, 1.83, 0.66], "Zn28": [0.21, 1.26, -2.21], "Zn53": [-2.08, -1.42, -1.36], "O245": [-2.2, 1.25, 1.54], "O259": [1.34, -2.48, -0.92], "O122": [-0.49, 2.69, -1.19], "O219": [2.21, 0.84, -1.96], "O118": [2.86, -0.07, 1.34], "O239": [1.34, 2.22, 1.84], "O215": [1.05, -2.45, 2.18], "Al146": [-3.16, -0.22, 1.76], "O255": [-2.46, -1.88, 1.91], "O78": [-3.59, -0.59, -0.36], "O143": [-1.63, -3.22, -0.93]}}, "change of HSE06's formation energy in a cell of twice the area, eV": 0.1, "higher_forms_without_the_electronic_search": {"HSE06": [{"eV_higher": -0.02, "net_spin_moment_mu_B": 2, "new_bonds_angstrom": {"Zn52–C274": 1.96, "Zn61–C274": 2.04, "O123–C274": 1.3}, "broken_bonds_angstrom": {"Zn52–O123": 2.81, "Zn61–O123": 2.83}}], "r²SCAN": [{"eV_higher": 0.07, "net_spin_moment_mu_B": 0, "new_bonds_angstrom": {"Zn52–C274": 1.94, "Zn61–C274": 1.99, "O123–C274": 1.26}, "broken_bonds_angstrom": {"Zn52–O123": 2.79, "Zn61–O123": 2.77}}, {"eV_higher": 0.82, "net_spin_moment_mu_B": 0, "new_bonds_angstrom": {"Zn34–C274": 1.94, "Zn53–C274": 2.02, "O255–C274": 1.32}, "broken_bonds_angstrom": {"Zn34–O255": 2.54, "Zn53–O78": 2.39}}]}}], "charges_tried_and_not_held": {"r²SCAN": {"−1": "an electron lay in the stack's own empty states, wholly or in part"}}, "agreement_of_the_functionals": {"formation_energies_of_one_sign": "5 of 5"}, "run_times": ["r²SCAN relaxation in our DFT code, 21 runs (273 to 274 atoms): 41 to 2,851 s each on 16 vCPUs (AMD EPYC, AMD EPYC 9755, Intel Xeon, Intel Xeon 6975P-C).", "search of the defect's forms with the learned potential PET-MAD, 2 runs (274 atoms): 551 to 642 s each on 16 vCPUs (AMD EPYC).", "r²SCAN single point with a search for lower states in our DFT code, 6 runs (273 to 274 atoms): 156 to 752 s each on 16 vCPUs (AMD EPYC, Intel Xeon).", "r²SCAN rough single points on the proposed forms in our DFT code, 8 runs (274 atoms): 141 to 196 s each on 16 vCPUs (AMD EPYC, AMD EPYC 9755, Intel Xeon, Intel Xeon 6975P-C).", "relaxations with a learned potential, and not DFT, 10 runs (274 atoms): 10 to 23 s each on one shared H100.", "r²SCAN relaxation in our DFT code, 14 runs (273 to 274 atoms): 12 to 38 s each on one H100.", "HSE06 relaxation in our DFT code (273 atoms): 400 s on 16 vCPUs (AMD EPYC).", "HSE06 single point with a search for lower states in our DFT code (273 atoms): 607 s on 32 vCPUs (AMD EPYC).", "HSE06 relaxation in our DFT code, 15 runs (274 to 547 atoms): 14 to 118 s each on one H100.", "HSE06 single point with a search for lower states in our DFT code, 9 runs (274 atoms): 38 to 176 s each on one H100.", "HISS single point with a search for lower states in our DFT code, 5 runs (274 atoms): 56 to 101 s each on one H100.", "HISS single point with a search for lower states in our DFT code (273 atoms): 625 s on 32 vCPUs (AMD EPYC).", "TASK single point with a search for lower states in our DFT code, 5 runs (274 atoms): 13 to 39 s each on one H100.", "TASK single point with a search for lower states in our DFT code (273 atoms): 135 s on 16 vCPUs (AMD EPYC).", "HSE06 relaxation in our DFT code (546 atoms): 30 s on one H200."]}